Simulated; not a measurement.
{"formula": "Ta5Nb4Fe", "space_group": "P4/mmm", "property": "relaxed structure and formation energy", "method": {"name": "r²SCAN", "program": "dft", "known_error": "On magnetic metals in our tests, it missed measured formation enthalpies by 0.08 eV per atom and volumes by 2% on average. Its competing phases and elements may have used any of our builds. Put on one zero, their energies agreed within 0.13 meV per atom in nine of ten, but about one magnetic run in fifty ended in another state."}, "notes": ["A learned potential took the relaxation's first steps, and DFT finished it. No distortion of lower symmetry was looked for, except any that an order of spins or orbitals brings, so the crystal may be unstable against one.", "The values with spin–orbit coupling rest on a further run, with no atom moved and the spins started along c. All the others leave it out.", "The hull is built from a list of measured and predicted phases of these elements, in the same method. Most of those were relaxed by a learned potential and then loosely by DFT, which in a few left the potential's cell as it was.", "In our tests the cohesive energies of 22 transition metals missed by 0.4 eV per atom on average, and a compound carries its elements' errors in proportion.", "The states at the Fermi level are averaged over about 0.1 eV.", "A label such as Ta1 counts that element's sites, in the structure's order.", "The formation energy is relative to bcc Ta, bcc Nb and ferromagnetic bcc Fe.", "Our list of phases has no other structure of this formula, so none was compared.", "r²SCAN puts the magnetic metals Cr, Fe and Co too low in energy beside many of their compounds, so one that has been made can seem unstable, most of all where that element is among its competing phases. In our tests, the formation energies of CoSb, Co₂P, Zr₂Co, HfCo₂, FeGe, FeSi and Cr₃Si lay about 0.1 to 0.2 eV per atom above measured ones, but those of Pt's alloys with Cr or Fe (CrPt₃, FePt, FePt₃ and Fe₃Pt) lay about as far below.", "r²SCAN can give a metal moments that are too large, or that the real one lacks, and can choose the wrong order."], "caution": "Some of these results are doubtful; see the notes after them.", "structure": {"cell": {"a": 3.256, "c": 16.347}, "sites": [["Ta", "1a", 0, 0, 0], ["Ta", "2g", 0, 0, 0.2067], ["Ta", "2g", 0, 0, 0.4095], ["Nb", "2h", 0.5, 0.5, 0.1026], ["Nb", "2h", 0.5, 0.5, 0.3071], ["Fe", "1d", 0.5, 0.5, 0.5]], "relaxed_in": "r²SCAN", "before_relaxation": {"source": "a calculated one from the Alexandria database", "space_group": "P4/mmm", "cell": {"a": 3.263, "c": 16.465}, "sites": [["Ta", "1a", 0, 0, 0], ["Ta", "2g", 0, 0, 0.207], ["Ta", "2g", 0, 0, 0.41], ["Nb", "2h", 0.5, 0.5, 0.1026], ["Nb", "2h", 0.5, 0.5, 0.3075], ["Fe", "1d", 0.5, 0.5, 0.5]]}}, "values": {"formation_energy_eV_per_atom": 0.014, "energy_above_hull_meV_per_atom": 38, "cohesive_energy_eV_per_atom": 7.0, "band_gap_eV": 0.0, "states_at_fermi_level_per_eV_per_atom": 1.15, "unenhanced_sommerfeld_coefficient_mJ_per_K2_per_mol_of_atoms": 2.71, "density_g_per_cm3": 12.76, "volume_Å3_per_atom": 17.33, "magnetic_order": "antiferromagnetic", "kind_of_order_is_decided_in_this_method": false, "net_moment_μB_per_formula_unit": 0.0, "formation_energy_with_spin_orbit_eV_per_atom": 0.01, "band_gap_with_spin_orbit_eV": 0.0, "states_at_fermi_level_with_spin_orbit_per_eV_per_atom": 1.17, "dimensions_of_bonding": 3, "is_polar": false, "nearest_neighbours_Å": {"Ta–Fe": 2.74, "Ta–Nb": 2.83}, "neighbours": {"Ta1": "8 Nb at 2.85 Å and 6 Ta (4 at 3.26 and 2 at 3.38 Å)", "Ta2": "8 Nb (4 at 2.83 and 4 at 2.86 Å) and 6 Ta (4 at 3.26, 1 at 3.32 and 1 at 3.38 Å)", "Ta3": "4 Fe at 2.74 Å, 4 Nb at 2.85 Å and 6 Ta (1 at 2.96, 4 at 3.26 and 1 at 3.32 Å)", "Nb1": "8 Ta (4 at 2.85 and 4 at 2.86 Å) and 6 Nb (4 at 3.26, 1 at 3.34 and 1 at 3.36 Å)", "Nb2": "8 Ta (4 at 2.83 and 4 at 2.85 Å), 1 Fe at 3.15 Å and 5 Nb (4 at 3.26 and 1 at 3.34 Å)", "Fe": "8 Ta at 2.74 Å and 2 Nb at 3.15 Å"}, "shortest_distances_of_other_pairs_Å": {"Fe–Fe": 3.26}, "lowest_mixture_of_other_formulas": [{"formula": "Ta2Nb3", "space_group": "C2/m", "share_of_atoms": 0.667, "formation_energy_eV_per_atom": -0.005, "structure_is_by_analogy": true}, {"formula": "Ta7Fe6", "space_group": "R-3m", "share_of_atoms": 0.217, "formation_energy_eV_per_atom": -0.089, "structure_is_from": "the Materials Project"}, {"formula": "Ta", "space_group": "P-42_1m", "share_of_atoms": 0.117, "formation_energy_eV_per_atom": -0.01, "lies_below_the_elements_reference": true, "structure_is_from": "the Materials Project"}], "energy_above_that_mixture_meV_per_atom": 38}, "notes_on_the_results": {"notes": ["The magnetic order is undecided, since the lowest states are too close to rank with confidence."]}, "run_times": {"relaxation_and_ground_state": ["The learned potential PET-OMat, first guess at the structure, which DFT may not use (10 atoms): 10 s on 4 vCPUs (AMD EPYC).", "r²SCAN single point, 5 runs (10 atoms): from 10 s (288 k-points, light settings) to 37 s (484 k-points, spin-polarised) on 4 vCPUs (AMD EPYC), summing to 94 s.", "r²SCAN single point, 15 runs (spin-polarised): from 13 s (10 atoms, 576 k-points, light settings) to 1.8 min (40 atoms, 72 k-points, light settings) on 16 vCPUs, summing to 8.9 min.", "r²SCAN relaxation (10 atoms, 256 k-points, spin-polarised, 5 steps): 13 s on 16 vCPUs (AMD EPYC).", "r²SCAN single point (10 atoms, 256 k-points, spin-polarised, light settings): 37 s on 4 vCPUs (Intel Xeon).", "r²SCAN single point with band energies (20 atoms, 484 k-points, bands at 108 k-points, spin-polarised): 57 s on 16 vCPUs (AMD EPYC).", "r²SCAN single point with density of states (20 atoms, 81 k-points, 648-point k-mesh for the density of states, spin-polarised): 36 s on 16 vCPUs (AMD EPYC).", "r²SCAN+SOC single point with density of states (20 atoms, 81 k-points, 648-point k-mesh for the density of states): 98 s on 16 vCPUs (AMD EPYC).", "Together these used 3.5 vCPU-hours."]}}